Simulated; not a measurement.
{"formula": "Ca2Ag5Zn", "space_group": "Cmcm", "property": "relaxed structure and formation energy", "method": {"name": "r²SCAN", "program": "dft", "known_error": "On alloys and other crystals with few anions or none in our tests, it missed measured formation enthalpies by 0.05 eV per atom and volumes by 1.5% on average. Its competing phases and elements may have used any of our builds. Put on one zero, their energies agreed within 0.13 meV per atom in nine of ten, but about one magnetic run in fifty ended in another state."}, "notes": ["A learned potential took the relaxation's first steps, and DFT finished it. No distortion of lower symmetry was looked for, except any that an order of spins or orbitals brings, so the crystal may be unstable against one.", "The hull is built from a list of measured and predicted phases of these elements, in the same method. Most of those were relaxed by a learned potential and then loosely by DFT, which in a few left the potential's cell as it was.", "In our tests the cohesive energies of 22 transition metals missed by 0.4 eV per atom on average, and a compound carries its elements' errors in proportion.", "The states at the Fermi level are averaged over about 0.1 eV.", "A label such as Ca1 counts that element's sites, in the structure's order.", "The formation energy is relative to fcc Ca, fcc Ag and hcp Zn.", "Our list of phases has no other structure of this formula, so none was compared."], "structure": {"cell": {"a": 4.36, "b": 16.645, "c": 9.673}, "sites": [["Ca", "4a", 0, 0, 0], ["Ca", "4c", 0, 0.1965, 0.25], ["Ag", "4c", 0, 0.394, 0.25], ["Ag", "8f", 0, 0.1932, 0.6061], ["Ag", "8f", 0, 0.3612, 0.5366], ["Zn", "4c", 0, 0.5483, 0.25]], "relaxed_in": "r²SCAN", "before_relaxation": {"source": "a calculated one from the Alexandria database", "space_group": "Cmcm", "cell": {"a": 4.322, "b": 17.065, "c": 9.752}, "sites": [["Ca", "4a", 0, 0, 0], ["Ca", "4c", 0, 0.1929, 0.25], ["Ag", "4c", 0, 0.3894, 0.25], ["Ag", "8f", 0, 0.1997, 0.602], ["Ag", "8f", 0, 0.3661, 0.5378], ["Zn", "4c", 0, 0.5423, 0.25]]}}, "values": {"formation_energy_eV_per_atom": -0.182, "energy_above_hull_meV_per_atom": 64, "cohesive_energy_eV_per_atom": 2.68, "band_gap_eV": 0.0, "states_at_fermi_level_per_eV_per_atom": 0.36, "unenhanced_sommerfeld_coefficient_mJ_per_K2_per_mol_of_atoms": 0.85, "density_g_per_cm3": 6.48, "volume_Å3_per_atom": 21.94, "magnetic_order": "none", "dimensions_of_bonding": 3, "is_polar": false, "nearest_neighbours_Å": {"Ag–Zn": 2.56, "Ag–Ag": 2.73, "Ca–Ag": 3.15}, "neighbours": {"Ca1": "10 Ag (4 at 3.20, 2 at 3.38 and 4 at 3.70 Å) and 4 Zn at 3.35 Å", "Ca2": "11 Ag at 3.15 to 3.44 Å and 2 Zn at 3.29 Å", "Ag1": "1 Zn at 2.57 Å, 6 Ag (2 at 2.83 and 4 at 2.97 Å) and 5 Ca (1 at 3.29 and 4 at 3.70 Å) [distorted cuboctahedron]", "Ag2": "6 Ag at 2.73 to 2.97 Å and 4 Ca (2 at 3.17, 1 at 3.38 and 1 at 3.44 Å)", "Ag3": "1 Zn at 2.56 Å, 4 Ag (2 at 2.73, 1 at 2.83 and 1 at 2.88 Å) and 4 Ca (2 at 3.15 and 2 at 3.20 Å)", "Zn": "3 Ag (2 at 2.56 and 1 at 2.57 Å) and 6 Ca (2 at 3.29 and 4 at 3.35 Å)"}, "lowest_mixture_of_other_formulas": [{"formula": "CaAg2Zn", "space_group": "Pnma", "share_of_atoms": 0.5, "formation_energy_eV_per_atom": -0.258, "structure_is_by_analogy": true}, {"formula": "Ca2Ag7", "space_group": "Cmcm", "share_of_atoms": 0.375, "formation_energy_eV_per_atom": -0.218, "structure_is_from": "the Materials Project"}, {"formula": "CaAg2", "space_group": "Imma", "share_of_atoms": 0.125, "formation_energy_eV_per_atom": -0.28, "structure_is_from": "the Materials Project"}], "energy_above_that_mixture_meV_per_atom": 64}, "notes_on_the_results": {"notes": ["No lower state came from starting with parallel spins."]}, "run_times": {"relaxation_and_ground_state": ["The learned potential PET-MAD, first guess at the structure, which DFT may not use (16 atoms): 8 s on 4 vCPUs (AMD EPYC).", "r²SCAN single point, 2 runs (16 atoms): 17 s (120 k-points, light settings) and 28 s (48 k-points, spin-polarised) on 4 vCPUs (Intel Xeon).", "r²SCAN single point, 3 runs (16 atoms): from 14 s to 17 s (both of those: 120 k-points, spin-polarised, light settings) on 16 vCPUs (Intel Xeon), summing to 47 s.", "r²SCAN relaxation, 2 runs (16 atoms): 14 s (120 k-points, 4 steps) and 44 s (270 k-points, 5 steps) on 16 vCPUs (Intel Xeon).", "r²SCAN single point with band energies (16 atoms, 144 k-points, bands at 142 k-points): 30 s on 16 vCPUs (Intel Xeon).", "Together these used 40 vCPU-minutes."]}}